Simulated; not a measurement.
{"material": "amorphous Sb₁₁Ge₆Se₇₃Te₁₀", "family": "infrared chalcogenide glasses", "design": {"base": "Se", "second": "Te", "second_percent": 10, "third": "Sb", "third_percent": 11, "fourth": "Ge", "fourth_percent": 6}, "nominal_atomic_percent": {"Ge": 6.0, "Sb": 11.0, "Se": 73.0, "Te": 10.0}, "method": "One cell of this glass, which learned potentials quenched from the melt and DFT then relaxed. One cell's values scatter about the glass's. The melts were cooled under a load, which was chosen to bring six trial glasses near their measured densities. So fast a quench leaves more disorder than a real glass has, and the composition may really crystallise or unmix. VASP then calculated the cells in r²SCAN+rVV10 at one k-point, without spin. A cell counts as relaxed if no force is over 0.15 eV/Å. A learned potential proposes how the ions follow a strain or a field, and directions in which it slides are pinned. That can leave one cell's modulus a fifth too high. The moduli are Voigt's averages, an upper bound. Neighbours are counted within 0.4 Å of the sum of their covalent radii but not across four-membered rings, and their means are over the atoms. The mean bond length averages each kind of bond's median. The formation energy is from the elements' crystals and molecules, whose runs had their own cutoff and k-meshes, with no correction. The electrons' responses are plain r²SCAN's. The spectrum is of independent electrons on a finer mesh, with the empty bands raised by HSE06's shift. Tauc's line is fitted where α is 100,000 to 400,000 per cm. The index is at 1550 nm, from that spectrum alone. The index leaves out the defects' absorption, below the Tauc gap or under 0.25 eV in r²SCAN. A nearly gapless cell's index can be a fifth from the others'.", "check_against_measurements": {"summary": "Against measurements on chalcogenide films and glasses, this method's mean error, and its root-mean-square error in a change, were: density 3% low and 4% (32 cases, and 1 with no value); Young's modulus 14% low and 20% (32 cases); index 7% high and 11% (18 cases); dielectric constant κ 4% high and 24% (8 cases, and 2 with no value); Tauc gap 22% low and 29% (27 cases). Over amorphous materials of all sorts, they were 1% high and 2% for 50 bond lengths, and 1% high and 13% for 53 coordination numbers. Between like materials the Tauc gap did no better than predicting no change. There were too few cases to judge dielectric constant κ. No formation energy or thermal conductivity was compared.", "properties": {"density": {"bar": "met", "least_change_taken_as_resolved": "10%"}, "Young's modulus": {"bar": "missed, with an error in a change of 20%, against a bar of 13% and 44% for predicting no change", "least_change_taken_as_resolved": "22%"}, "refractive index": {"bar": "missed, with an error in a change of 11%, against a bar of 3.5% and 22% for predicting no change", "least_change_taken_as_resolved": "13%"}, "mean bond length": {"bar": "missed, with an error in a change of 2.7% among films, against a bar of 2% and 22% for predicting no change", "least_change_taken_as_resolved": "4%"}, "mean coordination number": {"bar": "missed, with an error in a change of 13% (15% among films), against a bar of 10% and 69% for predicting no change", "least_change_taken_as_resolved": "17%"}}, "failed": {"Tauc gap, between like materials": "an error in a change of 29%, against a bar of 9% and 24% for predicting no change"}}, "atoms_in_the_cell": {"Ge": 6, "Sb": 12, "Se": 74, "Te": 10}, "density_g_per_cm3": 4.656, "youngs_modulus_gpa": 15.466, "mean_coordination": 2.235, "mean_bond_length_angstrom": 2.492, "formation_energy_ev_per_atom": -0.039, "refractive_index": 2.963, "tauc_gap_ev": 1.152, "bulk_modulus_gpa": 11.922, "shear_modulus_gpa": 6.024, "hse06_gap_between_levels_at_gamma_ev": 1.426, "failures": ["It gave no response to a field. The electrons didn't reach self-consistency."], "structure_from_the_learned_potential": {"cubic_cell_side_angstrom": 14.646, "positions_angstrom": {"Ge": [[10.047, 7.038, 2.884], [3.094, 13.212, 1.993], [10.51, 3.078, 8.442], [5.988, 4.77, 7.202], [14.109, 3.173, 8.893], [12.525, 0.898, 6.557]], "Sb": [[2.282, 10.79, 14.451], [0.7, 5.837, 3.464], [8.727, 10.3, 4.154], [5.925, 0.078, 7.912], [7.252, 13.477, 1.997], [5.103, 11.862, 5.247], [13.918, 1.363, 1.054], [8.898, 7.304, 13.88], [4.283, 1.113, 4.541], [6.019, 5.945, 10.614], [2.25, 4.543, 6.91], [9.917, 3.147, 12.115]], "Se": [[13.171, 1.461, 13.195], [3.749, 1.359, 7.083], [7.453, 6.652, 7.684], [11.151, 5.326, 7.901], [2.638, 9.032, 4.62], [9.692, 7.432, 9.948], [8.622, 3.176, 9.832], [0.091, 6.332, 12.666], [3.398, 10.897, 2.18], [5.886, 0.331, 10.517], [13.19, 10.43, 13.184], [10.158, 9.409, 0.01], [4.958, 14.464, 1.219], [6.68, 11.016, 2.54], [14.291, 5.508, 9.403], [1.99, 5.737, 9.292], [0.454, 6.218, 5.969], [12.258, 8.868, 4.824], [4.506, 7.921, 9.781], [8.067, 7.776, 3.989], [11.675, 10.596, 10.403], [4.685, 11.21, 13.351], [1.565, 13.311, 0.157], [6.823, 2.269, 14.005], [6.943, 8.714, 0.24], [1.32, 1.897, 9.604], [12.812, 13.906, 12.401], [2.675, 2.995, 1.852], [9.685, 13.599, 10.3], [7.986, 13.283, 14.015], [8.021, 8.609, 11.193], [13.836, 2.888, 6.522], [9.439, 6.067, 6.474], [3.635, 3.042, 12.282], [10.222, 1.507, 6.68], [13.905, 8.095, 1.218], [5.038, 3.966, 9.197], [13.007, 14.592, 4.424], [3.82, 5.425, 12.291], [9.763, 0.083, 14.561], [4.348, 5.571, 5.714], [14.006, 10.432, 0.768], [7.775, 2.209, 1.462], [3.346, 8.389, 6.868], [1.387, 2.538, 11.923], [1.052, 7.17, 0.023], [9.431, 5.629, 1.137], [4.892, 8.056, 13.952], [2.18, 10.157, 7.837], [2.932, 7.248, 3.154], [1.539, 3.348, 3.876], [0.927, 3.267, 0.293], [11.743, 5.745, 4.057], [2.382, 13.995, 4.132], [0.082, 13.357, 11.122], [11.781, 2.887, 1.26], [0.474, 13.37, 7.247], [12.161, 2.291, 9.961], [4.661, 12.465, 7.824], [13.116, 4.91, 13.66], [11.129, 9.104, 2.338], [6.378, 14.134, 4.841], [7.641, 4.381, 4.235], [10.854, 12.001, 7.001], [7.686, 4.238, 13.032], [7.122, 10.534, 6.179], [11.235, 5.444, 12.255], [11.592, 8.35, 11.007], [7.23, 3.033, 6.145], [14.518, 9.71, 7.634], [11.314, 3.463, 3.508], [4.58, 5.763, 14.541], [13.233, 14.166, 8.369], [6.192, 3.638, 2.603]], "Te": [[0.651, 10.875, 11.769], [8.583, 12.326, 8.305], [14.062, 11.494, 5.845], [10.613, 9.414, 6.652], [9.929, 11.769, 12.044], [6.443, 9.681, 9.531], [11.474, 13.174, 1.045], [10.951, 13.095, 3.762], [3.845, 11.696, 11.026], [3.523, 14.41, 11.258]]}}, "structure_relaxed_by_dft": {"cubic_cell_side_angstrom": 14.76, "positions_angstrom": {"Ge": [[10.035, 7.296, 2.9], [3.221, 13.462, 2.443], [10.631, 3.131, 8.474], [6.128, 4.689, 7.119], [14.248, 3.376, 8.968], [12.739, 0.976, 6.611]], "Sb": [[2.51, 10.986, 0.325], [0.565, 5.233, 3.195], [8.747, 10.499, 4.149], [5.931, 0.23, 8.343], [7.49, 13.662, 2.14], [5.157, 12.214, 5.641], [13.969, 1.664, 1.098], [7.89, 7.318, 14.613], [4.677, 1.266, 4.79], [6.188, 6.07, 10.456], [2.308, 4.502, 6.649], [9.932, 3.113, 12.126]], "Se": [[13.234, 1.619, 13.387], [3.919, 1.566, 7.293], [7.52, 6.625, 7.626], [11.214, 5.408, 8.026], [2.824, 8.199, 3.233], [9.62, 7.573, 10.308], [8.679, 3.145, 9.77], [14.558, 6.779, 12.729], [3.411, 11.139, 2.78], [5.494, 0.525, 10.91], [13.396, 10.433, 13.499], [9.464, 9.357, 14.552], [5.106, 14.689, 1.622], [6.844, 11.186, 2.486], [14.531, 5.745, 9.178], [2.105, 5.84, 8.966], [0.649, 6.186, 5.575], [12.081, 9.23, 4.591], [4.872, 7.928, 9.248], [8.06, 7.957, 4.102], [12.084, 10.365, 10.245], [4.962, 11.433, 14.2], [1.669, 13.479, 0.639], [6.906, 2.166, 14.078], [6.063, 7.955, 1.613], [1.29, 2.023, 9.718], [12.596, 14.045, 12.65], [2.677, 2.563, 1.881], [9.853, 13.664, 10.26], [8.147, 13.371, 14.343], [8.031, 8.976, 11.442], [14.038, 2.98, 6.608], [9.59, 6.108, 6.491], [3.736, 3.321, 12.146], [10.444, 1.61, 6.645], [13.63, 8.21, 1.392], [5.112, 4.06, 9.161], [13.283, 14.725, 4.517], [3.794, 5.707, 12.038], [9.97, 0.071, 14.633], [4.558, 5.253, 5.456], [14.003, 10.52, 1.038], [7.899, 2.242, 1.403], [3.636, 8.33, 5.569], [1.51, 2.641, 12.004], [0.595, 7.198, 0.157], [9.385, 5.745, 1.266], [4.477, 8.148, 14.609], [2.604, 10.144, 6.488], [3.065, 5.945, 2.658], [1.412, 2.789, 3.885], [1.061, 3.441, 0.396], [11.898, 6.212, 4.025], [2.651, 14.339, 4.57], [14.358, 13.451, 11.271], [11.97, 3.335, 1.346], [0.487, 13.46, 7.441], [12.301, 2.481, 10.049], [4.644, 12.743, 8.167], [13.476, 4.7, 12.821], [10.594, 9.449, 1.976], [6.658, 14.311, 5.248], [7.9, 4.305, 4.186], [10.829, 11.998, 7.116], [7.645, 4.131, 12.997], [7.112, 10.641, 6.304], [11.149, 5.334, 12.782], [11.636, 8.28, 11.242], [7.447, 2.96, 6.128], [0.347, 9.67, 7.167], [11.608, 3.847, 3.62], [3.746, 5.886, 14.483], [13.316, 14.313, 8.431], [6.343, 3.646, 2.608]], "Te": [[0.712, 11.274, 12.301], [8.578, 12.374, 8.351], [14.213, 11.668, 5.901], [10.8, 9.417, 6.755], [10.671, 11.862, 11.839], [6.839, 9.734, 9.322], [11.662, 13.328, 1.164], [11.131, 13.405, 3.846], [4.344, 11.552, 11.716], [3.345, 14.077, 11.544]]}}, "run_times": ["melt and quench on a learned NEP in LAMMPS, and an anneal on PET-MAD-S 1.6, 6 runs (97 to 102 atoms): 1,037 to 1,160 s each on 4 vCPUs (AMD EPYC).", "r²SCAN+rVV10 relaxation in VASP, 6 runs (97 to 102 atoms): 771 to 2,052 s each on 16 vCPUs (AMD EPYC, Intel Xeon).", "r²SCAN response to a field in VASP, 2 runs (97 to 102 atoms): 2,797 to 4,139 s each on 16 vCPUs (AMD EPYC).", "r²SCAN+rVV10 force constants in VASP, 2 runs (97 to 102 atoms): 708 to 983 s each on 16 vCPUs (AMD EPYC).", "r²SCAN+rVV10 elastic constants in VASP, 6 runs (97 to 102 atoms): 711 to 3,137 s each on 16 vCPUs (AMD EPYC, Intel Xeon).", "HSE06 levels in VASP, 4 runs (97 to 102 atoms): 206 to 325 s each on 16 vCPUs (AMD EPYC, Intel Xeon).", "r²SCAN optical spectrum in VASP, 4 runs (97 to 102 atoms): 402 to 988 s each on 16 vCPUs (AMD EPYC, Intel Xeon).", "r²SCAN response to a field in VASP, with no result, 2 runs: 118 to 8,631 s each on 16 vCPUs (AMD EPYC)."]}